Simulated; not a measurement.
{"formula": "Mg2Si2AsP3", "space_group": "C2", "property": "point defect", "of": {"defect": "P on As's site"}, "method": {"name": "DD-RSH-CAM supercell at one k-point, with the atoms held where r²SCAN left them after a search in PBEsol, and corrected for its size", "program": "VASP 6.6.1, with our DFT code for the band gap and the permittivities, and pydefect 0.10.1 for the correction", "known_error": "This sort of defect wasn't checked systematically, but donors' levels deeper than 0.1 eV were 0.4 eV from measured ones on average, and anion vacancies' 0.2 eV."}, "notes": ["Charges from +2 to −2 were calculated, in a supercell of 48 atoms whose images lie 10.5 Å apart. There, at one mean-value k-point, away from Γ, VASP relaxed 14 defect structures with PBEsol, and then, with r²SCAN, the best at each charge that the defect held. A relaxation stops, often at its first step in the second functional, once it is predicted to gain under 4 meV more in the first or 8 meV in the second, and that gain is counted. One that runs out of steps may have up to 50 meV left. The size correction (after Kumagai and Oba) uses a static permittivity of 10.2 to 10.6 by axis.", "An electron that might trap itself beside it wasn't sought. Only the nearest neighbours are listed, so longer bonds may be left out.", "The remaining notes are on the crystal's structure and ground state.", "The gap in r²SCAN is typically 20 to 30% too narrow, by our tests."], "values": {"host_band_gap_eV": 2.09, "stable_charges": [0], "transition_levels": []}, "structure": {"cell": {"a": 11.771, "b": 5.752, "c": 5.788, "beta": 118.86}, "sites": [["Mg", "4c", 0.129, 0, 0.8723], ["Si", "4c", 0.127, 0.512, 0.3821], ["As", "2a", 0, 0.2937, 0], ["P", "2b", 0, 0.7171, 0.5], ["P", "4c", 0.2502, 0.2594, 0.7063]], "relaxed_in": "r²SCAN", "starting_structure": "a calculated one from the Open Quantum Materials Database"}, "ground_state": {"method": "r²SCAN", "program": "our DFT code", "energy_above_hull_meV_per_atom": 3, "magnetic_order": "none"}, "notes_on_the_results": {"notes": ["VASP then ran DD-RSH-CAM on one of the defect's structures and on the perfect cell, with the atoms held. Those are the states that were stable in r²SCAN or might become so, and the hybrid hasn't tested any other charge. The valence-band top is the perfect cell's highest level, moved by r²SCAN's step from its k-point to the true top, and the gap of 2.1 eV is DD-RSH-CAM's by our DFT code. DD-RSH-CAM's share of exact exchange falls from 100% at short range to 13% at long range, which is the inverse of the crystal's electronic permittivity, and is half way between at 0.4 Å.", "The defect is neutral at every Fermi level, with no level found in the gap. No positive state was found to be stable in the gap. No negative state was found to be stable in the gap.", "Counting from the valence-band top, the study from r²SCAN's energies, in HSE06's gap of 1.9 eV, has no level in the gap.", "At a charge of 0, it has 2 Si at 2.26 Å and 2 Mg at 2.56 Å, where As had 2 Si at 2.35 Å and 2 Mg at 2.61 Å."]}, "run_times": {"this_property": ["Our DFT code, r²SCAN DFPT permittivity and Born charges with their ground state (8 atoms, 96 k-points, further k-points of its own for the field's response): 26 s on 16 vCPUs (AMD EPYC).", "Our DFT code, RPA@r²SCAN dielectric matrix at one q-point with its ground state (8 atoms, 4 k-points, 716 empty bands, 150 eV screening cutoff): 12 s on 16 vCPUs (AMD EPYC).", "Our DFT code, DD-RSH-CAM single point (8 atoms, 60 k-points): 42 s on 16 vCPUs (AMD EPYC).", "Our DFT code, DD-RSH-CAM's screened stand-in single point with band energies (8 atoms, 60 k-points, bands at 4 k-points): 65 s on 16 vCPUs (AMD EPYC).", "Our DFT code, r²SCAN single point (8 atoms, 60 k-points): 11 s on 4 vCPUs (AMD EPYC).", "Our DFT code, HSE06 single point with band energies (8 atoms, 60 k-points, bands at 4 k-points): 62 s on 16 vCPUs (AMD EPYC).", "Our DFT code, r²SCAN single point with band energies (8 atoms, 5×5×5 k-mesh, bands at 4 k-points): 10 s on 4 vCPUs (AMD EPYC).", "Our DFT code, r²SCAN DFPT Γ-point phonons, permittivity and Born charges with their ground state (8 atoms, 96 k-points, further k-points of its own for the field's response): 38 s on 16 vCPUs (AMD EPYC).", "pydefect, finite-size charge corrections, 14 runs: 2 to 3 s each on 4 vCPUs (AMD EPYC), summing to 40 s.", "Its runs, timed or not, include those on the perfect crystal, and the semilocal search for the defect's structures."]}}